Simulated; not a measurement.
{"formula": "Sm3TaO7", "space_group": "Cmcm", "property": "effective masses", "method": {"name": "r²SCAN without spin–orbit coupling or phonons, as the bare bands' conductivity masses, averaged over each edge's carriers at 300 K", "program": "Our DFT code and BoltzTraP2 26.3.1", "known_error": "We have no test with 4f electrons in the core, and in our tests against HSE06 with spin–orbit coupling, r²SCAN's mean masses were 8% off for the electrons of 12 semiconductors and 13% off for the holes of nine, which were mostly too light."}, "notes": ["A carrier's mass is the harmonic mean over directions.", "The distance to the next band is the least at one k-point, among the states within 0.1 eV of the edge.", "Spin–orbit coupling on its heavy atoms can change the masses markedly.", "Real 4f levels, which are left out, can lie within the gap, and then take the place of a band edge.", "Coordinates of k are in the reciprocal axes of the conventional cell.", "The remaining notes are on the crystal's structure and ground state.", "A measured crystal that otherwise matches it is reported with a distortion to a lower symmetry, which the calculated one lacks.", "Sm is calculated as trivalent, with its 4f electrons held in the core, so their moment and levels are left out. Its PAW file is pslibrary's, regenerated with an added f projector that was set by agreement with VASP.", "Sm's empty 4f level may really lie below the conduction band, and narrow the gap.", "The gap in r²SCAN is usually too narrow, unless a real 4f level lies inside it.", "With spin–orbit coupling a gap in r²SCAN is usually too narrow, so it needn't be nearer the real one than the gap without.", "The ground state's values with spin–orbit coupling are our DFT code's without it, plus the changes that VASP finds in r²SCAN, since our DFT code can't add it with our PAW files that hold 4f electrons in the core."], "caution": "Some of these results are doubtful; see the notes after them.", "values": {"electron_mass_mₑ": 2.0, "electron_masses_by_direction_mₑ": {"along c": 1.1, "along b": 2.7, "along a": 4.6}, "electron_density_of_states_mass_mₑ": 5.9, "effective_density_of_conduction_states_at_300_K_per_cm3": 3.6e+20, "conduction_bottom_at": "zone-boundary point k = (0.5, 0.5, 0)", "distance_to_the_next_conduction_band_eV": 0.01, "hole_mass_mₑ": 1.8, "hole_masses_by_direction_mₑ": {"along a": 0.98, "along b": 3.1, "along c": 3.5}, "hole_density_of_states_mass_mₑ": 2.2, "effective_density_of_valence_states_at_300_K_per_cm3": 8.4e+19, "valence_top_at": "zone-boundary point k = (0, 1, 0)", "distance_to_the_next_valence_band_eV": 0.04}, "structure": {"cell": {"a": 7.55, "b": 10.714, "c": 7.607}, "sites": [["Sm", "4a", 0, 0, 0], ["Sm", "8g", 0.2325, 0.2681, 0.25], ["Ta", "4b", 0, 0.5, 0], ["O", "4c", 0, 0.1355, 0.25], ["O", "4c", 0, 0.4393, 0.25], ["O", "4c", 0, 0.8705, 0.25], ["O", "16h", 0.1932, 0.3771, 0.5305]], "relaxed_in": "r²SCAN", "starting_structure": "a calculated one from the Materials Project"}, "ground_state": {"method": "r²SCAN", "program": "our DFT code", "energy_above_hull_meV_per_atom": 0, "magnetic_order_without_4f_moments": "none"}, "notes_on_the_results": {"notes": ["HSE06 puts the conduction bottom at Γ, so the electrons' masses may differ from these.", "The remaining notes are on the crystal's structure and ground state.", "The ground state's band edges weren't searched for again with spin–orbit coupling, so its gap with that may be too wide."]}, "run_times": {"this_property": ["Our DFT code, r²SCAN single point with band energies, 5 runs (22 atoms, 36 k-points): from 8 s (bands at 42 k-points) to 32 s (bands at 320 k-points) on 16 vCPUs (AMD EPYC), summing to 1.9 min.", "BoltzTraP2, band interpolation and Boltzmann transport (22 atoms, 7 bands, 509 irreducible k-points): 5 s on 4 vCPUs (Intel Xeon).", "Together these used 31 vCPU-minutes."]}}